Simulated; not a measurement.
{"series": "Ions by the loss of X from GeClX, in the gas", "what_changes": "the ligand X", "about": "These values are gathered from the members' own records, and the series may have further members that aren't given here. A pair of members is compared in the methods that have both. The methods disagree on it if two put it in opposite orders, each by more than any stated margin, and it's otherwise too close to tell if one is within that margin. Signs are counted likewise. A percentage is null where the mean size is within the margin. Agreement between methods doesn't show that they're right.", "quantities": [{"quantity": "the threshold at 0 K of dissociative attachment, with the electron on what is lost, in eV", "methods_and_checks": ["A threshold is the least energy that an electron has to bring for the parts at rest, with no barrier or resonance calculated, and a negative one means that the step gives out energy. Single points in PySCF, in a triple-zeta basis with diffuse functions (quadruple zeta for CCSD(T)), on ωB97X-D3(BJ) structures, with a shared spin–orbit shift and, unless the value is vertical, zero-point energy. A member may never have been made. Each ion has the lowest form that any start reached. Other isomers weren't searched for, and may lie lower. Thresholds of attachment aren't checked against measurements."], "members": [{"member": "e⁻ + GeHCl → GeCl + H⁻ (X = H)", "ωB97M-V": 2.01, "PBE0-D3(BJ)": 2.09, "r²SCAN-D4": 2.04, "B2GP-PLYP-D3(BJ)": 2.19, "CCSD(T)": 2.08}, {"member": "e⁻ + GeMeCl → GeCl + CH3⁻ (X = Me)", "ωB97M-V": 2.66, "PBE0-D3(BJ)": 2.73, "r²SCAN-D4": 2.65, "B2GP-PLYP-D3(BJ)": 2.72, "CCSD(T)": 2.66}, {"member": "e⁻ + GeEtCl → GeCl + C2H5⁻ (X = Et)", "ωB97M-V": 2.78, "PBE0-D3(BJ)": 2.86, "r²SCAN-D4": 2.77, "B2GP-PLYP-D3(BJ)": 2.87, "CCSD(T)": 2.8}, {"member": "e⁻ + GeFCl → GeCl + F⁻ (X = F)", "ωB97M-V": 2.1, "PBE0-D3(BJ)": 2.08, "r²SCAN-D4": 2.16, "B2GP-PLYP-D3(BJ)": 2.07, "CCSD(T)": 2.1}, {"member": "e⁻ + GeCl2 → GeCl + Cl⁻ (X = Cl)", "ωB97M-V": 0.48, "PBE0-D3(BJ)": 0.55, "r²SCAN-D4": 0.55, "B2GP-PLYP-D3(BJ)": 0.53, "CCSD(T)": 0.5}, {"member": "e⁻ + GeClBr → GeCl + Br⁻ (X = Br)", "ωB97M-V": 0.15, "PBE0-D3(BJ)": 0.24, "r²SCAN-D4": 0.23, "B2GP-PLYP-D3(BJ)": 0.23, "CCSD(T)": 0.15}, {"member": "e⁻ + GeClI → GeCl + I⁻ (X = I)", "ωB97M-V": -0.28, "PBE0-D3(BJ)": -0.14, "r²SCAN-D4": -0.17, "B2GP-PLYP-D3(BJ)": -0.12, "CCSD(T)": -0.25}, {"member": "e⁻ + GeCl(NH2) → GeCl + NH2⁻ (X = NH2, amido)", "ωB97M-V": 3.08, "PBE0-D3(BJ)": 3.14, "r²SCAN-D4": 3.11, "B2GP-PLYP-D3(BJ)": 3.12, "CCSD(T)": 3.06}, {"member": "e⁻ + GeCl(NMe2) → GeCl + NMe2⁻ (X = NMe2, dimethylamido)", "ωB97M-V": 2.81, "PBE0-D3(BJ)": 2.82, "r²SCAN-D4": 2.77, "B2GP-PLYP-D3(BJ)": 2.95, "CCSD(T)": 2.91}, {"member": "e⁻ + GeCl(OH) → GeCl + OH⁻ (X = OH, hydroxo)", "ωB97M-V": 2.73, "PBE0-D3(BJ)": 2.75, "r²SCAN-D4": 2.77, "B2GP-PLYP-D3(BJ)": 2.72, "CCSD(T)": 2.7}, {"member": "e⁻ + GeCl(OMe) → GeCl + OCH3⁻ (X = OMe, methoxo)", "ωB97M-V": 2.41, "PBE0-D3(BJ)": 2.37, "r²SCAN-D4": 2.38, "B2GP-PLYP-D3(BJ)": 2.48, "CCSD(T)": 2.46}, {"member": "e⁻ + GeCl(OEt) → GeCl + OEt⁻ (X = OEt, ethoxo)", "ωB97M-V": 2.32, "PBE0-D3(BJ)": 2.27, "r²SCAN-D4": 2.26, "B2GP-PLYP-D3(BJ)": 2.39, "CCSD(T)": 2.36}], "agreement": {"margin": 0.05, "all methods": {"on_each_member's_sign": {"agree": 12, "disagree": 0}, "on_each_pair's_order": {"agree": 61, "disagree": 1, "too_close_to_tell": 4}}, "PBE0-D3(BJ) against ωB97M-V": {"on_each_member's_sign": {"agree": 12, "disagree": 0}, "on_each_pair's_order": {"agree": 62, "disagree": 0, "too_close_to_tell": 4}, "mean_difference": 0.0425, "mean_absolute_difference_as_percent_of_the_mean_size": 3.1, "mean_absolute_difference_in_changes_between_members_as_percent_of_their_mean_size": 5.4}, "r²SCAN-D4 against ωB97M-V": {"on_each_member's_sign": {"agree": 12, "disagree": 0}, "on_each_pair's_order": {"agree": 63, "disagree": 0, "too_close_to_tell": 3}, "mean_difference": 0.0225, "mean_absolute_difference_as_percent_of_the_mean_size": 2.4, "mean_absolute_difference_in_changes_between_members_as_percent_of_their_mean_size": 5.0}, "B2GP-PLYP-D3(BJ) against ωB97M-V": {"on_each_member's_sign": {"agree": 12, "disagree": 0}, "on_each_pair's_order": {"agree": 62, "disagree": 1, "too_close_to_tell": 3}, "mean_difference": 0.075, "mean_absolute_difference_as_percent_of_the_mean_size": 4.1, "mean_absolute_difference_in_changes_between_members_as_percent_of_their_mean_size": 5.8}, "CCSD(T) against ωB97M-V": {"on_each_member's_sign": {"agree": 12, "disagree": 0}, "on_each_pair's_order": {"agree": 62, "disagree": 0, "too_close_to_tell": 4}, "mean_difference": 0.0233, "mean_absolute_difference_as_percent_of_the_mean_size": 1.6, "mean_absolute_difference_in_changes_between_members_as_percent_of_their_mean_size": 3.5}}}, {"quantity": "the threshold at 0 K of dissociative ionisation, in eV", "methods_and_checks": ["A threshold is the least energy that an electron has to bring for the parts at rest, with no barrier or resonance calculated, and a negative one means that the step gives out energy. Single points in PySCF, in a triple-zeta basis with diffuse functions (quadruple zeta for CCSD(T)), on ωB97X-D3(BJ) structures, with a shared spin–orbit shift and, unless the value is vertical, zero-point energy. A member may never have been made. Each ion has the lowest form that any start reached. Other isomers weren't searched for, and may lie lower. The check that follows covers only the members that are marked as within it. On 16 measured thresholds of dissociative ionisation (of halomethanes, three hydrides and three carbonyls), ωB97M-V is off by a mean of 0.25 eV (2.1%), which passes the limit of 3% that was set beforehand, as do its trends."], "members": [{"member": "e⁻ + GeHCl → GeCl⁺ + H + 2 e⁻ (X = H)", "ωB97M-V": 10.08, "PBE0-D3(BJ)": 10.1, "r²SCAN-D4": 10.19, "B2GP-PLYP-D3(BJ)": 10.04, "CCSD(T)": 10.17}, {"member": "e⁻ + GeMeCl → GeCl⁺ + CH3 + 2 e⁻ (X = Me)", "ωB97M-V": 10.02, "PBE0-D3(BJ)": 10.08, "r²SCAN-D4": 10.0, "B2GP-PLYP-D3(BJ)": 10.01, "CCSD(T)": 10.09}, {"member": "e⁻ + GeEtCl → GeCl⁺ + C2H5 + 2 e⁻ (X = Et)", "ωB97M-V": 9.84, "PBE0-D3(BJ)": 9.89, "r²SCAN-D4": 9.81, "B2GP-PLYP-D3(BJ)": 9.87, "CCSD(T)": 9.95}, {"member": "e⁻ + GeFCl → GeCl⁺ + F + 2 e⁻ (X = F)", "ωB97M-V": 12.75, "PBE0-D3(BJ)": 12.72, "r²SCAN-D4": 12.92, "B2GP-PLYP-D3(BJ)": 12.76, "CCSD(T)": 12.82}, {"member": "e⁻ + GeCl2 → GeCl⁺ + Cl + 2 e⁻ (X = Cl)", "ωB97M-V": 11.38, "PBE0-D3(BJ)": 11.49, "r²SCAN-D4": 11.6, "B2GP-PLYP-D3(BJ)": 11.38, "CCSD(T)": 11.4}, {"member": "e⁻ + GeClBr → GeCl⁺ + Br + 2 e⁻ (X = Br)", "ωB97M-V": 10.69, "PBE0-D3(BJ)": 10.92, "r²SCAN-D4": 11.04, "B2GP-PLYP-D3(BJ)": 10.81, "CCSD(T)": 10.78}, {"member": "e⁻ + GeClI → GeCl⁺ + I + 2 e⁻ (X = I)", "ωB97M-V": 9.96, "PBE0-D3(BJ)": 10.25, "r²SCAN-D4": 10.31, "B2GP-PLYP-D3(BJ)": 10.13, "CCSD(T)": 10.06}, {"member": "e⁻ + GeCl(NH2) → GeCl⁺ + NH2 + 2 e⁻ (X = NH2, amido)", "ωB97M-V": 11.06, "PBE0-D3(BJ)": 11.1, "r²SCAN-D4": 11.12, "B2GP-PLYP-D3(BJ)": 11.1, "CCSD(T)": 11.16}, {"member": "e⁻ + GeCl(NMe2) → GeCl⁺ + NMe2 + 2 e⁻ (X = NMe2, dimethylamido)", "ωB97M-V": 10.59, "PBE0-D3(BJ)": 10.64, "r²SCAN-D4": 10.65, "B2GP-PLYP-D3(BJ)": 10.75, "CCSD(T)": 10.8}, {"member": "e⁻ + GeCl(OH) → GeCl⁺ + OH + 2 e⁻ (X = OH, hydroxo)", "ωB97M-V": 11.75, "PBE0-D3(BJ)": 11.75, "r²SCAN-D4": 11.87, "B2GP-PLYP-D3(BJ)": 11.79, "CCSD(T)": 11.86}, {"member": "e⁻ + GeCl(OMe) → GeCl⁺ + OCH3 + 2 e⁻ (X = OMe, methoxo)", "ωB97M-V": 11.18, "PBE0-D3(BJ)": 11.17, "r²SCAN-D4": 11.25, "B2GP-PLYP-D3(BJ)": 11.32, "CCSD(T)": 11.37}, {"member": "e⁻ + GeCl(OEt) → GeCl⁺ + OEt + 2 e⁻ (X = OEt, ethoxo)", "note": "OEt keeps 1 imaginary mode, of up to 64i cm⁻¹, which pushing the atoms that way didn't remove.", "ωB97M-V": 11.17, "PBE0-D3(BJ)": 11.15, "r²SCAN-D4": 11.23, "B2GP-PLYP-D3(BJ)": 11.34, "CCSD(T)": 11.39}], "agreement": {"margin": 0.05, "all methods": {"on_each_member's_sign": {"agree": 12, "disagree": 0}, "on_each_pair's_order": {"agree": 58, "disagree": 2, "too_close_to_tell": 6}}, "PBE0-D3(BJ) against ωB97M-V": {"on_each_member's_sign": {"agree": 12, "disagree": 0}, "on_each_pair's_order": {"agree": 61, "disagree": 2, "too_close_to_tell": 3}, "mean_difference": 0.0658, "mean_absolute_difference_as_percent_of_the_mean_size": 0.7, "mean_absolute_difference_in_changes_between_members_as_percent_of_their_mean_size": 10.7}, "r²SCAN-D4 against ωB97M-V": {"on_each_member's_sign": {"agree": 12, "disagree": 0}, "on_each_pair's_order": {"agree": 63, "disagree": 2, "too_close_to_tell": 1}, "mean_difference": 0.127, "mean_absolute_difference_as_percent_of_the_mean_size": 1.2, "mean_absolute_difference_in_changes_between_members_as_percent_of_their_mean_size": 14.4}, "B2GP-PLYP-D3(BJ) against ωB97M-V": {"on_each_member's_sign": {"agree": 12, "disagree": 0}, "on_each_pair's_order": {"agree": 61, "disagree": 2, "too_close_to_tell": 3}, "mean_difference": 0.0692, "mean_absolute_difference_as_percent_of_the_mean_size": 0.7, "mean_absolute_difference_in_changes_between_members_as_percent_of_their_mean_size": 9.1}, "CCSD(T) against ωB97M-V": {"on_each_member's_sign": {"agree": 12, "disagree": 0}, "on_each_pair's_order": {"agree": 61, "disagree": 0, "too_close_to_tell": 5}, "mean_difference": 0.115, "mean_absolute_difference_as_percent_of_the_mean_size": 1.1, "mean_absolute_difference_in_changes_between_members_as_percent_of_their_mean_size": 6.8}}}, {"quantity": "the threshold at 0 K of dissociative attachment, with the electron on what remains, in eV", "methods_and_checks": ["A threshold is the least energy that an electron has to bring for the parts at rest, with no barrier or resonance calculated, and a negative one means that the step gives out energy. Single points in PySCF, in a triple-zeta basis with diffuse functions (quadruple zeta for CCSD(T)), on ωB97X-D3(BJ) structures, with a shared spin–orbit shift and, unless the value is vertical, zero-point energy. A member may never have been made. Each ion has the lowest form that any start reached. Other isomers weren't searched for, and may lie lower. Thresholds of attachment aren't checked against measurements."], "members": [{"member": "e⁻ + GeHCl → GeCl⁻ + H (X = H)", "ωB97M-V": 1.55, "PBE0-D3(BJ)": 1.35, "r²SCAN-D4": 1.32, "B2GP-PLYP-D3(BJ)": 1.46, "CCSD(T)": 1.5}, {"member": "e⁻ + GeMeCl → GeCl⁻ + CH3 (X = Me)", "ωB97M-V": 1.49, "PBE0-D3(BJ)": 1.33, "r²SCAN-D4": 1.12, "B2GP-PLYP-D3(BJ)": 1.43, "CCSD(T)": 1.42}, {"member": "e⁻ + GeEtCl → GeCl⁻ + C2H5 (X = Et)", "ωB97M-V": 1.31, "PBE0-D3(BJ)": 1.14, "r²SCAN-D4": 0.93, "B2GP-PLYP-D3(BJ)": 1.29, "CCSD(T)": 1.28}, {"member": "e⁻ + GeFCl → GeCl⁻ + F (X = F)", "ωB97M-V": 4.21, "PBE0-D3(BJ)": 3.98, "r²SCAN-D4": 4.05, "B2GP-PLYP-D3(BJ)": 4.18, "CCSD(T)": 4.15}, {"member": "e⁻ + GeCl2 → GeCl⁻ + Cl (X = Cl)", "ωB97M-V": 2.85, "PBE0-D3(BJ)": 2.74, "r²SCAN-D4": 2.72, "B2GP-PLYP-D3(BJ)": 2.8, "CCSD(T)": 2.73}, {"member": "e⁻ + GeClBr → GeCl⁻ + Br (X = Br)", "ωB97M-V": 2.16, "PBE0-D3(BJ)": 2.18, "r²SCAN-D4": 2.16, "B2GP-PLYP-D3(BJ)": 2.23, "CCSD(T)": 2.11}, {"member": "e⁻ + GeClI → GeCl⁻ + I (X = I)", "ωB97M-V": 1.42, "PBE0-D3(BJ)": 1.5, "r²SCAN-D4": 1.44, "B2GP-PLYP-D3(BJ)": 1.56, "CCSD(T)": 1.39}, {"member": "e⁻ + GeCl(NH2) → GeCl⁻ + NH2 (X = NH2, amido)", "ωB97M-V": 2.53, "PBE0-D3(BJ)": 2.35, "r²SCAN-D4": 2.25, "B2GP-PLYP-D3(BJ)": 2.52, "CCSD(T)": 2.49}, {"member": "e⁻ + GeCl(NMe2) → GeCl⁻ + NMe2 (X = NMe2, dimethylamido)", "ωB97M-V": 2.05, "PBE0-D3(BJ)": 1.89, "r²SCAN-D4": 1.78, "B2GP-PLYP-D3(BJ)": 2.17, "CCSD(T)": 2.13}, {"member": "e⁻ + GeCl(OH) → GeCl⁻ + OH (X = OH, hydroxo)", "ωB97M-V": 3.22, "PBE0-D3(BJ)": 3.01, "r²SCAN-D4": 2.99, "B2GP-PLYP-D3(BJ)": 3.21, "CCSD(T)": 3.19}, {"member": "e⁻ + GeCl(OMe) → GeCl⁻ + OCH3 (X = OMe, methoxo)", "ωB97M-V": 2.65, "PBE0-D3(BJ)": 2.42, "r²SCAN-D4": 2.37, "B2GP-PLYP-D3(BJ)": 2.74, "CCSD(T)": 2.7}, {"member": "e⁻ + GeCl(OEt) → GeCl⁻ + OEt (X = OEt, ethoxo)", "note": "OEt keeps 1 imaginary mode, of up to 64i cm⁻¹, which pushing the atoms that way didn't remove.", "ωB97M-V": 2.64, "PBE0-D3(BJ)": 2.41, "r²SCAN-D4": 2.36, "B2GP-PLYP-D3(BJ)": 2.76, "CCSD(T)": 2.72}], "agreement": {"margin": 0.05, "all methods": {"on_each_member's_sign": {"agree": 12, "disagree": 0}, "on_each_pair's_order": {"agree": 59, "disagree": 2, "too_close_to_tell": 5}}, "PBE0-D3(BJ) against ωB97M-V": {"on_each_member's_sign": {"agree": 12, "disagree": 0}, "on_each_pair's_order": {"agree": 62, "disagree": 2, "too_close_to_tell": 2}, "mean_difference": -0.148, "mean_absolute_difference_as_percent_of_the_mean_size": 7.1, "mean_absolute_difference_in_changes_between_members_as_percent_of_their_mean_size": 10.5}, "r²SCAN-D4 against ωB97M-V": {"on_each_member's_sign": {"agree": 12, "disagree": 0}, "on_each_pair's_order": {"agree": 63, "disagree": 2, "too_close_to_tell": 1}, "mean_difference": -0.216, "mean_absolute_difference_as_percent_of_the_mean_size": 9.4, "mean_absolute_difference_in_changes_between_members_as_percent_of_their_mean_size": 14.7}, "B2GP-PLYP-D3(BJ) against ωB97M-V": {"on_each_member's_sign": {"agree": 12, "disagree": 0}, "on_each_pair's_order": {"agree": 61, "disagree": 2, "too_close_to_tell": 3}, "mean_difference": 0.0225, "mean_absolute_difference_as_percent_of_the_mean_size": 2.9, "mean_absolute_difference_in_changes_between_members_as_percent_of_their_mean_size": 9.5}, "CCSD(T) against ωB97M-V": {"on_each_member's_sign": {"agree": 12, "disagree": 0}, "on_each_pair's_order": {"agree": 61, "disagree": 0, "too_close_to_tell": 5}, "mean_difference": -0.0225, "mean_absolute_difference_as_percent_of_the_mean_size": 2.5, "mean_absolute_difference_in_changes_between_members_as_percent_of_their_mean_size": 6.9}}}]}